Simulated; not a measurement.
{"formula": "CaAu2Zn5", "space_group": "Immm", "property": "relaxed structure and formation energy", "method": {"name": "r²SCAN", "program": "our DFT code", "known_error": "On alloys and other crystals with few anions or none in our tests, it missed measured formation enthalpies by 0.05 eV per atom and volumes by 1.5% on average. Its competing phases and elements may have used any of our builds. Put on one zero, their energies agreed within 0.13 meV per atom in nine of ten, but about one magnetic run in fifty ended in another state."}, "notes": ["A learned potential took the relaxation's first steps, and DFT finished it. No distortion of lower symmetry was looked for, except any that an order of spins or orbitals brings, so the crystal may be unstable against one.", "The values with spin–orbit coupling rest on a further run, with no atom moved. All the others leave it out. In our tests on six compounds, our DFT code and VASP differed by 0.01 eV per atom on average in the coupling's effect on the formation energy.", "The hull is built from a list of measured and predicted phases of these elements, in the same method. Most of those were relaxed by a learned potential and then loosely by DFT, which in a few left the potential's cell as it was.", "In our tests the cohesive energies of 22 transition metals missed by 0.4 eV per atom on average, and a compound carries its elements' errors in proportion.", "The states at the Fermi level are averaged over about 0.1 eV.", "A label such as Zn1 counts that element's sites, in the structure's order.", "The formation energy is relative to fcc Ca, fcc Au and hcp Zn.", "Our list of phases has no other structure of this formula, so none was compared."], "structure": {"cell": {"a": 3.814, "b": 7.46, "c": 10.151}, "sites": [["Ca", "2a", 0, 0, 0], ["Au", "4j", 0.5, 0, 0.2432], ["Zn", "2d", 0.5, 0, 0.5], ["Zn", "8l", 0, 0.1903, 0.3679]], "relaxed_in": "r²SCAN", "before_relaxation": {"source": "a calculated one from the Alexandria database", "space_group": "Immm", "cell": {"a": 4.018, "b": 7.58, "c": 9.975}, "sites": [["Ca", "2a", 0, 0, 0], ["Au", "4j", 0.5, 0, 0.2389], ["Zn", "2d", 0.5, 0, 0.5], ["Zn", "8l", 0, 0.1854, 0.3634]]}}, "values": {"formation_energy_eV_per_atom": -0.336, "energy_above_hull_meV_per_atom": 56, "cohesive_energy_eV_per_atom": 2.37, "band_gap_eV": 0.0, "states_at_fermi_level_per_eV_per_atom": 0.36, "unenhanced_sommerfeld_coefficient_mJ_per_K2_per_mol_of_atoms": 0.85, "density_g_per_cm3": 8.75, "volume_Å3_per_atom": 18.05, "magnetic_order": "none", "formation_energy_with_spin_orbit_eV_per_atom": -0.348, "band_gap_with_spin_orbit_eV": 0.0, "states_at_fermi_level_with_spin_orbit_per_eV_per_atom": 0.35, "dimensions_of_bonding": 3, "is_polar": false, "nearest_neighbours_Å": {"Au–Zn": 2.57, "Ca–Au": 3.12}, "neighbours": {"Ca": "4 Au at 3.12 Å and 8 Zn at 3.28 Å", "Au": "7 Zn (2 at 2.57, 1 at 2.61 and 4 at 2.69 Å) and 2 Ca at 3.12 Å", "Zn1": "2 Au at 2.61 Å and 8 Zn at 2.73 Å", "Zn2": "3 Au (1 at 2.57 and 2 at 2.69 Å), 6 Zn (4 at 2.68 to 2.84 and 2 at 3.19 Å) and 2 Ca at 3.28 Å"}, "shortest_distances_of_other_pairs_Å": {"Ca–Ca": 3.81, "Au–Au": 3.81}, "lowest_mixture_of_other_formulas": [{"formula": "CaAu2Zn4", "space_group": "P4_2/mnm", "share_of_atoms": 0.748, "formation_energy_eV_per_atom": -0.439, "structure_is_from": "Alexandria"}, {"formula": "CaAu4Zn9", "space_group": "I4/mcm", "share_of_atoms": 0.127, "formation_energy_eV_per_atom": -0.314, "structure_is_by_analogy": true}, {"formula": "Ca4Zn51", "space_group": "R-3", "share_of_atoms": 0.125, "formation_energy_eV_per_atom": -0.196, "structure_is_from": "the Materials Project"}], "energy_above_that_mixture_meV_per_atom": 56}, "notes_on_the_results": {"notes": ["No lower state came from starting with parallel spins."]}, "run_times": {"relaxation_and_ground_state": ["The learned potential PET-MAD, first guess at the structure, which DFT may not use (8 atoms): 14 s on 4 vCPUs (AMD EPYC).", "Our DFT code, r²SCAN single point, 5 runs (8 atoms): from 6 s (72 k-points, spin-polarised) to 18 s (288 k-points, spin-polarised, light settings) on 4 vCPUs (AMD EPYC), summing to 61 s.", "Our DFT code, r²SCAN relaxation, 2 runs (8 atoms): 11 s (640 k-points, 4 steps) and 16 s (288 k-points, 8 steps) on 16 vCPUs (AMD EPYC).", "Our DFT code, r²SCAN single point with band energies (8 atoms, 320 k-points, bands at 286 k-points): 16 s on 16 vCPUs (AMD EPYC).", "Our DFT code, r²SCAN single point with density of states (8 atoms, 135 k-points, 1,080-point k-mesh for the density of states): 21 s on 4 vCPUs (AMD EPYC).", "Our DFT code, r²SCAN+SOC single point with density of states (8 atoms, 135 k-points, 1,080-point k-mesh for the density of states): 26 s on 16 vCPUs (AMD EPYC).", "Together these used 25 vCPU-minutes."]}}